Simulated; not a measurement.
{"series": "surface segregation, as the dopant changes (its sublattice: anion sites; crystal: GaAs; face: (001)-c(4×4)β; cover: none; strain: strained by −3.0% in its plane)", "what_changes": "the dopant", "about": "These values are gathered from the members' own records, and the series may have further members that aren't given here. A pair of members is compared in the methods that have both. The methods disagree on it if two put it in opposite orders, each by more than any stated margin, and it's otherwise too close to tell if one is within that margin. Signs are counted likewise. A percentage is null where the mean size is within the margin. Agreement between methods doesn't show that they're right.", "quantities": [{"quantity": "the segregation energy from a deep layer to the lowest site in the outermost layer of the atoms that it replaces, with any cover left in place, in eV", "methods_and_checks": ["Plane-wave PAW DFT on slabs in the DFT code, with no zero-point terms. The structures were relaxed with r²SCAN+rVV10, and any other method is a single point on those. This sort of step missed our check against measurements. Against 6 measured segregation enthalpies on Si(001) and Ge(001), r²SCAN+rVV10 was off by 0.29 eV on average (53% of their mean size), and too low in 4. On the same structures the error was 0.30 eV (53%) in HSE06-D3(BJ), 0.26 eV (47%) in rev-vdW-DF2, 0.28 eV (51%) in RPBE. Of 9 differences over 0.3 eV between those cases, r²SCAN+rVV10 had the right sign in 8, and was off by 0.39 eV (72%) on average. The references are all one laboratory's, from growth that may not have reached equilibrium, and no compound was checked. RPBE has no dispersion term, so can put a state that dispersion binds, as it does a large adsorbed molecule, far too high. The methods' agreement is therefore also counted without it. "], "members": [{"member": "C", "note": "The program warned of one of its states in HSE06-D3(BJ).", "r²SCAN+rVV10": 0.63, "HSE06-D3(BJ)": 0.32, "rev-vdW-DF2": 0.93, "RPBE": 0.89}, {"member": "P", "r²SCAN+rVV10": 0.45, "HSE06-D3(BJ)": 0.43, "rev-vdW-DF2": 0.47, "RPBE": 0.48}, {"member": "Sb", "r²SCAN+rVV10": -0.96, "HSE06-D3(BJ)": -0.89, "rev-vdW-DF2": -0.87, "RPBE": -0.89}], "agreement": {"margin": 0.03, "all methods but RPBE": {"on_each_member's_sign": {"agree": 3, "disagree": 0}, "on_each_pair's_order": {"agree": 2, "disagree": 1}}, "all methods": {"on_each_member's_sign": {"agree": 3, "disagree": 0}, "on_each_pair's_order": {"agree": 2, "disagree": 1}}, "HSE06-D3(BJ) against r²SCAN+rVV10": {"on_each_member's_sign": {"agree": 3, "disagree": 0}, "on_each_pair's_order": {"agree": 2, "disagree": 1}, "mean_difference": -0.0867, "mean_absolute_difference_as_percent_of_the_mean_size": 19.6, "mean_absolute_difference_in_changes_between_members_as_percent_of_their_mean_size": 23.9}, "rev-vdW-DF2 against r²SCAN+rVV10": {"on_each_member's_sign": {"agree": 3, "disagree": 0}, "on_each_pair's_order": {"agree": 3, "disagree": 0}, "mean_difference": 0.137, "mean_absolute_difference_as_percent_of_the_mean_size": 20.1, "mean_absolute_difference_in_changes_between_members_as_percent_of_their_mean_size": 17.6}, "RPBE against r²SCAN+rVV10": {"on_each_member's_sign": {"agree": 3, "disagree": 0}, "on_each_pair's_order": {"agree": 3, "disagree": 0}, "mean_difference": 0.12, "mean_absolute_difference_as_percent_of_the_mean_size": 17.6, "mean_absolute_difference_in_changes_between_members_as_percent_of_their_mean_size": 14.5}}}, {"quantity": "the segregation energy from a deep layer to the lowest site in the second outermost layer of the atoms that it replaces, with any cover left in place, in eV", "methods_and_checks": ["Plane-wave PAW DFT on slabs in the DFT code, with no zero-point terms. The structures were relaxed with r²SCAN+rVV10, and any other method is a single point on those. This sort of step missed our check against measurements. Against 6 measured segregation enthalpies on Si(001) and Ge(001), r²SCAN+rVV10 was off by 0.29 eV on average (53% of their mean size), and too low in 4. On the same structures the error was 0.30 eV (53%) in HSE06-D3(BJ), 0.26 eV (47%) in rev-vdW-DF2, 0.28 eV (51%) in RPBE. Of 9 differences over 0.3 eV between those cases, r²SCAN+rVV10 had the right sign in 8, and was off by 0.39 eV (72%) on average. The references are all one laboratory's, from growth that may not have reached equilibrium, and no compound was checked. RPBE has no dispersion term, so can put a state that dispersion binds, as it does a large adsorbed molecule, far too high. The methods' agreement is therefore also counted without it. "], "members": [{"member": "C", "note": "The program warned of one of its states in HSE06-D3(BJ).", "r²SCAN+rVV10": 0.22, "HSE06-D3(BJ)": 0.18, "rev-vdW-DF2": 0.28, "RPBE": 0.26}, {"member": "P", "r²SCAN+rVV10": 0.1, "HSE06-D3(BJ)": 0.09, "rev-vdW-DF2": 0.12, "RPBE": 0.12}, {"member": "Sb", "r²SCAN+rVV10": -0.58, "HSE06-D3(BJ)": -0.54, "rev-vdW-DF2": -0.54, "RPBE": -0.54}], "agreement": {"margin": 0.03, "all methods but RPBE": {"on_each_member's_sign": {"agree": 3, "disagree": 0}, "on_each_pair's_order": {"agree": 3, "disagree": 0}}, "all methods": {"on_each_member's_sign": {"agree": 3, "disagree": 0}, "on_each_pair's_order": {"agree": 3, "disagree": 0}}, "HSE06-D3(BJ) against r²SCAN+rVV10": {"on_each_member's_sign": {"agree": 3, "disagree": 0}, "on_each_pair's_order": {"agree": 3, "disagree": 0}, "mean_difference": -0.00333, "mean_absolute_difference_as_percent_of_the_mean_size": 10.0, "mean_absolute_difference_in_changes_between_members_as_percent_of_their_mean_size": 10.0}, "rev-vdW-DF2 against r²SCAN+rVV10": {"on_each_member's_sign": {"agree": 3, "disagree": 0}, "on_each_pair's_order": {"agree": 3, "disagree": 0}, "mean_difference": 0.04, "mean_absolute_difference_as_percent_of_the_mean_size": 13.3, "mean_absolute_difference_in_changes_between_members_as_percent_of_their_mean_size": 5.0}, "RPBE against r²SCAN+rVV10": {"on_each_member's_sign": {"agree": 3, "disagree": 0}, "on_each_pair's_order": {"agree": 3, "disagree": 0}, "mean_difference": 0.0333, "mean_absolute_difference_as_percent_of_the_mean_size": 11.1, "mean_absolute_difference_in_changes_between_members_as_percent_of_their_mean_size": 2.5}}}]}